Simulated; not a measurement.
{"formula": "Y3Fe4B4C3", "space_group": "I4/mmm", "property": "plasma frequency and Fermi velocity", "method": {"name": "r²SCAN", "program": "The DFT code and BoltzTraP2 26.3.1", "known_error": "In our tests on 28 metals, its plasma frequencies missed the measured ones by 13% in the median and were mostly too high, most of all in the magnets Fe and FeSn, at 1.7 and 2.6 times the measured."}, "notes": ["BoltzTraP2 interpolated the bands from 1134 irreducible k-points. The sums over the Fermi surface are at 300 K, without spin–orbit coupling. The plasma frequency is Drude's, unscreened. All electrons are taken to have one mean free path λ, which isn't calculated. Correlations that make electrons heavier are left out.", "These are the figures of the magnetic order that is given, and can change much with that order.", "The remaining notes are on the crystal's structure and ground state.", "r²SCAN puts the magnetic metals Cr, Fe and Co too low in energy beside many of their compounds, so one that has been made can seem unstable, most of all where that element is among its competing phases.", "r²SCAN can give a metal moments that are too large, or that the real one lacks, and can choose the wrong order."], "structure": {"cell": {"a": 3.513, "c": 27.269}, "sites": [["Y", "2a", 0, 0, 0], ["Y", "4e", 0, 0, 0.2974], ["Fe", "8g", 0, 0.5, 0.1022], ["B", "4e", 0, 0, 0.1535], ["B", "4e", 0, 0, 0.4461], ["C", "2b", 0, 0, 0.5], ["C", "4e", 0, 0, 0.2072]], "relaxed_in": "r²SCAN", "starting_structure": "a calculated one from the Open Quantum Materials Database"}, "values": {"plasma_frequency_eV": 2.03, "rms_fermi_velocity_1e5_m_per_s": 2.73, "resistivity_times_mean_free_path_1e-16_ohm_m2": 37.3, "lowest_plasma_frequency_eV": 0.71, "highest_plasma_frequency_eV": 2.44, "resistivity_times_mean_free_path_along_best_axis_1e-16_ohm_m2": 26.4, "resistivity_times_mean_free_path_along_worst_axis_1e-16_ohm_m2": 209}, "ground_state": {"method": "r²SCAN", "program": "dft", "energy_above_hull_meV_per_atom": 59, "magnetic_order": "antiferromagnetic"}, "notes_on_the_results": {"notes": ["The plasma frequency is 2.44 eV in the ab plane and 0.71 along c, with a root mean square of 2.03. On their own k-mesh, these sums have 0.25 states per eV and atom at the Fermi level.", "The resistivity times λ is 26.4 × 10⁻¹⁶ Ω m² in the ab plane and 209 along c, with a harmonic mean of 37.3."]}, "run_times": {"this_property": ["r²SCAN single point with band energies, 12 runs (28 atoms, 256 k-points, spin-polarised): from 28 s (bands at 42 k-points) to 4.0 min (bands at 320 k-points) on 16 vCPUs, summing to 19 min.", "BoltzTraP2, band interpolation and Boltzmann transport, 5 runs (28 atoms, 26 bands): from 5 s (42 irreducible k-points) to 27 s (1,134 irreducible k-points) on 4 vCPUs (AMD EPYC), summing to 56 s.", "Together these used 5.2 vCPU-hours."]}}